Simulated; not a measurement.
{"formula": "LiAcNpO5", "space_group": "C2/c", "property": "Bader charges", "method": {"name": "r²SCAN+U (U = 1 eV on Np), with Bader's analysis of the density", "program": "our DFT code", "known_error": "In our tests on over 100 crystals, our DFT code's and VASP's mean charges of an element differed by 0.01 e in the median, and by about 0.3 e at most, in perchlorates, where our DFT code's match a calculation with all the electrons."}, "notes": ["Sites are numbered by element in the order of the structure's list, and are given only where an element's atoms differ by 0.05 e or more.", "A Bader charge is not an oxidation state: in a salt it's usually smaller, and in an alloy it also counts how the atoms share the space.", "Our own script averages the atoms' charges, and gives any maximum of the density on a bond between two like atoms of a non-metal or metalloid to those atoms.", "The values leave out spin–orbit coupling.", "The remaining notes are on the crystal's structure and ground state.", "The ground state's moments on neptunium are the spins alone, without the orbital moments that spin–orbit coupling brings. The real moments on neptunium, and their order, may be quite different, or they may vanish.", "With spin–orbit coupling a gap in r²SCAN+U is usually too narrow, so it needn't be nearer the real one than the gap without.", "r²SCAN+U can choose the wrong magnetic order, or give one to a crystal that really has none."], "values": {"mean_charges_e": {"Li": 0.9, "Ac": 2.34, "Np": 2.81, "O": -1.21}, "charges_of_unlike_sites_e": {"O1": -1.19, "O2": -1.24, "O3": -1.19}, "mean_basin_volumes_Å3": {"Li": 3.2, "Ac": 23.1, "Np": 13.9, "O": 16.3}}, "structure": {"cell": {"a": 6.895, "b": 9.678, "c": 7.879, "beta": 112.2}, "sites": [["Li", "4e", 0, 0.3122, 0.25], ["Ac", "4e", 0, 0.6656, 0.25], ["Np", "4a", 0, 0, 0], ["O", "4e", 0, 0.9194, 0.25], ["O", "8f", 0.0993, 0.1963, 0.0928], ["O", "8f", 0.1968, 0.4519, 0.4197]], "relaxed_in": "r²SCAN+U (U = 1 eV on Np)", "starting_structure": "a calculated one from the Alexandria database"}, "ground_state": {"method": "r²SCAN+U", "program": "our DFT code", "energy_above_hull_meV_per_atom": 0, "magnetic_order": "antiferromagnetic"}, "run_times": {"this_property": ["Our DFT code, r²SCAN+U single point with Bader charges (16 atoms, 160 k-points, spin-polarised): 99 s on 16 vCPUs (Intel Xeon)."]}}